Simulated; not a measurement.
{"formula": "NiSn(BO3)2", "space_group": "R-3", "property": "band gap", "method": {"name": "HSE06, without phonons or spin–orbit coupling, but for the values that name the coupling", "program": "dft", "known_error": "In our tests on 44 magnetic insulators of 3d metals, HSE06 missed the measured gap, mostly an edge of absorption, by 0.7 eV on average, and was usually too wide."}, "notes": ["The least direct gap is taken within one spin.", "Excitations within a partly filled d shell can absorb light far below this gap.", "That is with the moments along c, and is only an estimate, since a magnet's band edges may be other states in the two methods.", "Coordinates of k are in the reciprocal axes of the conventional cell.", "The remaining notes are on the crystal's structure and ground state.", "r²SCAN+U can choose the wrong magnetic order, or give one to a crystal that really has none."], "caution": "The crystal's structure or ground state is in some doubt; see the notes after the results.", "values": {"band_gap_eV": 5.08, "gap_type": "indirect", "valence_top_at": "zone-boundary point k = (0, 0.5, 1)", "conduction_bottom_at": "Γ", "least_direct_gap_eV": 5.34, "least_direct_gap_at": "Γ", "band_gap_with_spin_orbit_eV": 5.08, "sizes_of_the_largest_moments_within_atomic_spheres_μB": {"Ni": 1.75}}, "structure": {"cell": {"a": 4.707, "c": 14.809}, "sites": [["Ni", "3a", 0, 0, 0], ["Sn", "3b", 0, 0, 0.5], ["B", "6c", 0, 0, 0.2495], ["O", "18f", -0.0016, 0.2915, 0.7509]], "relaxed_in": "r²SCAN+U (U = 2.4 eV on Ni)", "starting_structure": "a calculated one from the Open Quantum Materials Database"}, "ground_state": {"method": "r²SCAN+U", "program": "dft", "energy_above_hull_meV_per_atom": 0, "band_gap_eV": 3.97, "band_gap_with_spin_orbit_eV": 3.97, "magnetic_order": "ferromagnetic", "kind_of_order_is_decided_in_this_method": false}, "notes_on_the_results": {"notes": ["Both edges belong to the majority spin.", "Spin–orbit coupling doesn't change the gap in r²SCAN+U on this structure, and so is taken not to change HSE06's.", "The remaining notes are on the crystal's structure and ground state.", "The magnetic order is undecided, since the lowest states are too close to rank with confidence.", "The gap depends on the order: in r²SCAN+U and on the same k-points, another state, with opposed spins and no net moment, has a gap that is 0.15 eV wider."]}, "run_times": {"this_property": ["HSE06 single point with band energies (10 atoms, 4×4×4 k-mesh, bands at 2 k-points, spin-polarised): 33 s on 16 vCPUs (Intel Xeon)."]}}